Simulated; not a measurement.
{"series": "CH3CO* → CH3* + CO* on Ru(0001)", "what_changes": "the layer that covers the face", "about": "These values are gathered from the members' own records, and the series may have further members that aren't given here. A pair of members is compared in the methods that have both. The methods disagree on it if two put it in opposite orders, each by more than any stated margin, and it's otherwise too close to tell if one is within that margin. Signs are counted likewise. A percentage is null where the mean size is within the margin. Agreement between methods doesn't show that they're right.", "quantities": [{"quantity": "the top above the reactants, in eV", "methods_and_checks": ["Plane-wave PAW DFT. rev-vdW-DF2 made the structures and vibrations, from starts that learned potentials proposed, and r²SCAN+rVV10, optB88-vdW and RPBE are single points on those structures. optB88-vdW is close kin to rev-vdW-DF2, so their agreement shows little. RPBE has no dispersion, so it binds large fragments too weakly, to the slab and to each other. A star marks what is adsorbed. Energies are electronic, with no zero-point energy unless they say so. PET-MAD ran with D3 dispersion. A covered cell keeps its whole layer, and no barrier to getting through that is counted. Against 15 barriers of small molecules on Ru, Rh, Ir and NiAl, derived from measurements (three are those of functionals that match molecular beams, one of them RPBE), the mean absolute error was 0.41 eV (46% of the mean size) in rev-vdW-DF2, 0.50 (55%) in r²SCAN+rVV10, 0.35 (39%) in optB88-vdW and 0.16 (18%) in RPBE. On average rev-vdW-DF2 put the 7 from the gas 0.56 eV (77%) too low, the 5 splittings on the surface 0.29 eV (31%) too low and the 3 recombinations 0.28 eV (22%) too high. In rev-vdW-DF2, 29 differences between them of over 0.2 eV (0.87 on average) were 58% off, and 86% had the right sign. So rev-vdW-DF2 missed our pass mark (0.2 eV and 25%, with differences under 50% off and 85% right in sign). RPBE met it. Trends between faces are barely tested. No measured case had a halogen, a precursor or a large ligand, or was on Mo or a silicide. That check is of clean faces. Among spectators only two values were checked, water's binding among O on Ru and CO's barrier to burning among O on Rh (with 0.44 of a layer, against the measured 0.5), and the mean absolute error was 0.18 eV (20% of the mean size) in rev-vdW-DF2, 0.33 (37%) in r²SCAN+rVV10, 0.18 (21%) in optB88-vdW and 0.27 (30%) in RPBE. These are too few for a pass."], "members": [{"member": "none", "rev-vdW-DF2": 0.88, "r²SCAN+rVV10": 0.83, "optB88-vdW": 0.96, "RPBE": 1.06}, {"member": "O*, 14 in the cell, or 13.8 a nm²", "note": "Its own record lists doubts. ", "rev-vdW-DF2": 1.23, "r²SCAN+rVV10": 1.18, "optB88-vdW": 1.24, "RPBE": 1.31}], "agreement": {"margin": 0.05, "all methods but RPBE": {"on_each_member's_sign": {"agree": 2, "disagree": 0}, "on_each_pair's_order": {"agree": 1, "disagree": 0}}, "all methods": {"on_each_member's_sign": {"agree": 2, "disagree": 0}, "on_each_pair's_order": {"agree": 1, "disagree": 0}}, "r²SCAN+rVV10 against rev-vdW-DF2": {"on_each_member's_sign": {"agree": 2, "disagree": 0}, "on_each_pair's_order": {"agree": 1, "disagree": 0}, "mean_difference": -0.05, "mean_absolute_difference_as_percent_of_the_mean_size": 4.7, "mean_absolute_difference_in_changes_between_members_as_percent_of_their_mean_size": 0.0}, "optB88-vdW against rev-vdW-DF2": {"on_each_member's_sign": {"agree": 2, "disagree": 0}, "on_each_pair's_order": {"agree": 1, "disagree": 0}, "mean_difference": 0.045, "mean_absolute_difference_as_percent_of_the_mean_size": 4.3, "mean_absolute_difference_in_changes_between_members_as_percent_of_their_mean_size": 20.0}, "RPBE against rev-vdW-DF2": {"on_each_member's_sign": {"agree": 2, "disagree": 0}, "on_each_pair's_order": {"agree": 1, "disagree": 0}, "mean_difference": 0.13, "mean_absolute_difference_as_percent_of_the_mean_size": 12.3, "mean_absolute_difference_in_changes_between_members_as_percent_of_their_mean_size": 28.6}}}]}